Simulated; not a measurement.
{"formula": "Ba4In2O7", "space_group": "Cmcm", "property": "phonon spectrum", "method": {"name": "harmonic phonons by finite displacements in r²SCAN+rVV10", "program": "Our DFT code for the forces and phonopy 4.13 for the interpolation, with our own scripts for the force constants and sums", "known_error": "In our tests of r²SCAN, 11 of 136 crystals with a measured structure had an imaginary mode, and in 7 crystals whose lowest mode was at 20i to 73i cm⁻¹, VASP's lay within 9 cm⁻¹ of it."}, "notes": ["The force constants are from frozen waves at 6 distinct wavevectors, on a superlattice that is at least 11 Å across.", "The LO–TO splitting is from Born charges and ε∞ found by perturbation theory in our DFT code with r²SCAN.", "The zone's boundary is listed only where a wave doubles the cell.", "The dispersion's lines are in the reciprocal axes of the conventional cell, and run from Γ up to the wave that doubles the primitive cell. A point with * is interpolated, which is least sure for the lowest branches, and can make a real mode imaginary. At ζ = 0 the longitudinal modes have their shift for that direction.", "A negative frequency is an imaginary one.", "Wavevectors q are in the reciprocal axes of the conventional cell. After ≡ comes the shortest equivalent one.", "The remaining notes are on the crystal's structure and ground state.", "The gap of an oxide of Zn, Cd, In or tetravalent Sn in r²SCAN+rVV10 is often half the real one."], "caution": "Some of these results are doubtful; see the notes after them.", "values": {"has_imaginary_modes": true, "most_imaginary_frequency_cm-1": -51, "most_imaginary_at": "q = (1, 0, 0) ≡ (0, 1, 0)", "highest_frequency_cm-1": 686, "optical_frequencies_at_gamma_cm-1": [-51, -46, -33, -25, 19, 22, 57, 69, 70, 70, 74, 75, 80, 82, 82, 91, 98, 107, 109, 111, 117, 118, 120, 122, 123, 138, 140, 143, 143, 146, 149, 150, 153, 155, 161, 168, 169, 174, 174, 179, 180, 186, 187, 197, 197, 246, 248, 250, 252, 258, 261, 268, 271, 274, 274, 279, 281, 282, 312, 346, 391, 406, 408, 421, 434, 460, 460, 581, 593, 600, 600, 601, 601, 684, 686], "frequencies_at_zone_boundary_cm-1": {"q = (1, 0, 0) ≡ (0, 1, 0)": [-51, -46, -33, -24, -19, -18, 32, 32, 32, 55, 66, 68, 69, 70, 73, 76, 80, 84, 91, 99, 109, 112, 112, 112, 117, 117, 118, 135, 138, 140, 147, 149, 149, 150, 152, 153, 155, 157, 162, 171, 176, 176, 181, 183, 184, 186, 196, 198, 246, 248, 251, 252, 258, 261, 268, 271, 274, 275, 281, 282, 312, 341, 394, 396, 407, 410, 423, 440, 460, 460, 581, 600, 600, 601, 601, 628, 685, 686], "q = (0, 0, 1/2)": [-49, -49, 40, 40, 52, 52, 65, 65, 71, 71, 74, 74, 82, 82, 90, 90, 95, 95, 97, 97, 109, 109, 109, 109, 117, 117, 125, 125, 141, 141, 142, 142, 150, 150, 169, 169, 171, 171, 183, 183, 195, 195, 206, 206, 208, 208, 229, 229, 233, 233, 246, 246, 256, 256, 261, 261, 288, 288, 298, 298, 338, 338, 369, 369, 400, 400, 423, 423, 526, 526, 562, 562, 569, 569, 658, 658, 677, 677], "q = (1/2, 1/2, 0)": [-48, -39, 39, 45, 48, 56, 57, 63, 69, 71, 71, 82, 82, 83, 88, 88, 90, 92, 98, 99, 107, 108, 109, 111, 113, 122, 122, 124, 135, 140, 140, 150, 152, 157, 167, 169, 175, 180, 188, 189, 195, 197, 204, 205, 205, 209, 227, 232, 233, 236, 247, 251, 251, 254, 256, 258, 266, 291, 294, 323, 330, 343, 373, 373, 394, 400, 418, 424, 526, 526, 563, 563, 566, 572, 657, 658, 676, 679], "q = (1, 0, 1/2) ≡ (0, 1, 1/2)": [-48, -48, 45, 45, 52, 52, 63, 63, 68, 68, 76, 76, 81, 81, 88, 88, 95, 95, 101, 101, 107, 107, 110, 110, 115, 115, 123, 123, 137, 137, 143, 143, 152, 152, 171, 171, 180, 180, 182, 182, 188, 188, 206, 206, 208, 208, 229, 229, 233, 233, 245, 245, 256, 256, 261, 261, 288, 288, 302, 302, 333, 333, 377, 377, 392, 392, 425, 425, 526, 526, 562, 562, 569, 569, 658, 658, 677, 677], "q = (1/2, 1/2, 1/2)": [47, 47, 54, 54, 58, 58, 62, 62, 73, 73, 76, 76, 79, 79, 82, 82, 89, 89, 97, 97, 106, 106, 113, 113, 121, 121, 129, 129, 147, 147, 148, 148, 154, 154, 169, 169, 187, 187, 193, 193, 205, 205, 216, 216, 232, 232, 239, 239, 242, 242, 246, 246, 262, 262, 282, 282, 308, 308, 323, 323, 330, 330, 364, 364, 380, 380, 417, 417, 563, 563, 601, 601, 602, 602, 610, 610, 656, 656]}, "dispersion_cm-1": {"(ζ, 0, 0)": {"ζ = 0": [-51, -47, -25, 0, 0, 0, 19, 22, 22, 57, 69, 70, 74, 75, 77, 80, 82, 82, 91, 98, 107, 111, 117, 118, 120, 122, 123, 137, 138, 140, 143, 146, 149, 149, 150, 153, 158, 161, 168, 169, 174, 174, 179, 186, 187, 196, 197, 197, 248, 250, 252, 258, 261, 263, 271, 273, 274, 274, 279, 281, 312, 346, 387, 391, 406, 408, 421, 434, 460, 460, 581, 593, 600, 601, 601, 642, 684, 686], "ζ = 1/2*": [-49, -39, 40, 43, 50, 56, 56, 63, 69, 70, 71, 82, 82, 83, 88, 89, 89, 91, 96, 102, 106, 108, 111, 111, 112, 120, 123, 124, 135, 140, 140, 150, 152, 157, 167, 168, 178, 181, 184, 189, 196, 197, 204, 205, 205, 209, 227, 232, 233, 236, 247, 251, 251, 254, 256, 258, 266, 292, 294, 323, 329, 344, 371, 375, 393, 401, 418, 424, 526, 526, 563, 563, 566, 572, 657, 658, 676, 679], "ζ = 1": [-51, -46, -33, -24, -19, -18, 32, 32, 32, 55, 66, 68, 69, 70, 73, 76, 80, 84, 91, 99, 109, 112, 112, 112, 117, 117, 118, 135, 138, 140, 147, 149, 149, 150, 152, 153, 155, 157, 162, 171, 176, 176, 181, 183, 184, 186, 196, 198, 246, 248, 251, 252, 258, 261, 268, 271, 274, 275, 281, 282, 312, 341, 394, 396, 407, 410, 423, 440, 460, 460, 581, 600, 600, 601, 601, 628, 685, 686]}, "(0, ζ, 0)": {"ζ = 0": [-51, -47, -33, -25, 0, 0, 0, 19, 22, 57, 69, 70, 70, 74, 75, 80, 82, 82, 91, 100, 107, 109, 111, 117, 118, 120, 122, 126, 138, 140, 143, 143, 149, 150, 152, 153, 155, 161, 169, 174, 174, 175, 179, 180, 186, 187, 197, 197, 246, 248, 250, 252, 258, 261, 268, 271, 274, 274, 281, 282, 312, 341, 391, 401, 408, 409, 421, 441, 460, 460, 581, 600, 600, 601, 601, 629, 684, 686], "ζ = 1/2*": [-51, -46, -33, -25, -15, -14, 21, 27, 28, 56, 68, 69, 70, 73, 75, 76, 80, 83, 91, 99, 108, 109, 112, 117, 117, 119, 119, 130, 138, 140, 145, 147, 149, 150, 151, 154, 155, 159, 166, 172, 175, 175, 180, 182, 185, 186, 196, 197, 246, 248, 250, 252, 258, 261, 269, 271, 274, 275, 281, 282, 312, 341, 392, 399, 408, 410, 422, 440, 460, 460, 581, 600, 600, 601, 601, 629, 685, 686], "ζ = 1": [-51, -46, -33, -24, -19, -18, 32, 32, 32, 55, 66, 68, 69, 70, 73, 76, 80, 84, 91, 99, 109, 112, 112, 112, 117, 117, 118, 135, 138, 140, 147, 149, 149, 150, 152, 153, 155, 157, 162, 171, 176, 176, 181, 183, 184, 186, 196, 198, 246, 248, 251, 252, 258, 261, 268, 271, 274, 275, 281, 282, 312, 341, 394, 396, 407, 410, 423, 440, 460, 460, 581, 600, 600, 601, 601, 628, 685, 686]}, "(0, 0, ζ)": {"ζ = 0": [-51, -33, -26, -25, 0, 0, 0, 19, 22, 64, 69, 70, 70, 74, 75, 80, 82, 82, 91, 98, 109, 111, 117, 118, 120, 122, 123, 137, 138, 140, 143, 146, 149, 150, 153, 153, 155, 161, 168, 169, 174, 179, 180, 186, 187, 190, 197, 197, 246, 248, 252, 258, 258, 266, 268, 271, 274, 279, 281, 282, 312, 346, 389, 391, 406, 408, 421, 434, 460, 460, 581, 593, 600, 600, 601, 643, 684, 686], "ζ = 1/4*": [-50, -39, 10, 37, 38, 40, 44, 57, 63, 66, 69, 70, 75, 77, 77, 81, 87, 91, 95, 105, 108, 108, 110, 111, 124, 125, 126, 130, 132, 141, 143, 147, 153, 153, 157, 163, 163, 167, 169, 170, 183, 185, 191, 191, 201, 202, 215, 218, 240, 242, 250, 252, 253, 261, 274, 275, 276, 281, 291, 297, 306, 347, 377, 386, 399, 404, 420, 429, 486, 486, 572, 575, 588, 588, 637, 651, 681, 683], "ζ = 1/2": [-49, -49, 40, 40, 52, 52, 65, 65, 71, 71, 74, 74, 82, 82, 90, 90, 95, 95, 97, 97, 109, 109, 109, 109, 117, 117, 125, 125, 141, 141, 142, 142, 150, 150, 169, 169, 171, 171, 183, 183, 195, 195, 206, 206, 208, 208, 229, 229, 233, 233, 246, 246, 256, 256, 261, 261, 288, 288, 298, 298, 338, 338, 369, 369, 400, 400, 423, 423, 526, 526, 562, 562, 569, 569, 658, 658, 677, 677]}}, "density_of_states": {"bin_width_cm-1": 40, "percent_of_modes": [2, 12, 15, 12, 11, 8, 9, 6, 2, 5, 3, 0, 1, 1, 5, 2, 3, 1], "percent_imaginary": 2.2}, "mean_frequency_cm-1": null, "zero_point_energy_meV_per_atom": null, "vibrational_entropy_J_per_K_mol_atoms": null, "isochoric_heat_capacity_J_per_K_mol_atoms": null}, "structure": {"cell": {"a": 5.9, "b": 27.827, "c": 5.913}, "sites": [["Ba", "4c", 0, 0.0483, 0.25], ["Ba", "4c", 0, 0.1857, 0.25], ["Ba", "4c", 0, 0.3135, 0.25], ["Ba", "4c", 0, 0.4473, 0.25], ["In", "4c", 0, 0.611, 0.25], ["In", "4c", 0, 0.8754, 0.25], ["O", "4c", 0, 0.5369, 0.25], ["O", "4c", 0, 0.7941, 0.25], ["O", "4c", 0, 0.9545, 0.25], ["O", "16h", 0.2429, 0.3714, 0.5068]], "relaxed_in": "r²SCAN+rVV10", "starting_structure": "a calculated one from the Alexandria database"}, "ground_state": {"method": "r²SCAN+rVV10", "program": "our DFT code", "energy_above_hull_meV_per_atom": 89, "magnetic_order": "none"}, "notes_on_the_results": {"notes": ["There are imaginary modes at 5 of the 6 wavevectors that were calculated. The lowest calculated mode is 51i cm⁻¹ at the zone-boundary point q = (1, 0, 0) ≡ (0, 1, 0). It has 58% of its kinetic energy on O and 39% on Ba, and moves the atoms mostly along a. O moves furthest. So the crystal would distort at 0 K, unless zero-point motion prevents it. Heat can make such a structure stable, which harmonic phonons can't show.", "The optical frequencies at Γ are without the shift of the longitudinal modes, which takes none above the highest.", "The sums over the modes don't count as values, since they need every mode to be real. With every imaginary mode, which is 2.2% of all, taken as a real one of the same size, the sums over the zone give a mean frequency of 232 cm⁻¹, a zero-point energy of 43.1 meV per atom, and at 298 K an entropy of 31.2 and a heat capacity of 21.8 J/(K·mol of atoms). The lowest gap in the spectrum runs from 410 to 417 cm⁻¹.", "The remaining notes are on the crystal's structure and ground state.", "Learned potentials relaxed some other structures of this formula and put them higher, and DFT didn't calculate them, so one may still be lower."]}, "run_times": {"this_property": ["Our DFT code, r²SCAN+rVV10 single point, 105 runs: from 13 s (26 atoms, 72 k-points) to 80 s (52 atoms, 36 k-points) on 16 vCPUs, summing to 81 min.", "Our DFT code, r²SCAN DFPT permittivity and Born charges with their ground state (26 atoms, 30 k-points, further k-points of its own for the field's response): 4 s on one H100 GPU.", "phonopy, phonon spectrum and thermal properties from given force constants (26 atoms): 7 s on 4 vCPUs (AMD EPYC).", "phonopy, phonon density of states from given force constants (26 atoms): 3 s on 4 vCPUs (AMD EPYC).", "phonopy, phonon dispersion from given force constants (26 atoms): 1 s on 4 vCPUs (AMD EPYC).", "Together these used 21 vCPU-hours and 4 s of an H100."]}}